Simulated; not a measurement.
{"fragment": "Si2Cl6", "formula": "Si2Cl6", "covered_by": "Me-amd*, 3 in the cell, or 1.9 a nm²", "abbreviations": {"Me-amd": "N,N'-dimethylacetamidinate, C4H9N2"}, "face": "NiSi(111)", "about": "Part of a network of reactions for the thermal atomic layer deposition of NiSi on itself. The slab was cut from the crystal at rev-vdW-DF2's lattice (a = 5.156, b = 3.364, c = 5.600 Å), and is 8.2 Å thick, with its lowest 57% of atoms held and Ni and Si outermost. In rev-vdW-DF2 it had the lowest surface energy, by only 1 to 3%, of 39 endings of 9 low-index faces that aren't polar, each in its smallest cell, at chemical potentials midway between those of the film's equilibria with its two neighbouring solids. In rev-vdW-DF2's tests of this slab with Cl, CO and an adatom, a finer k-mesh than the energies' moved an energy of adsorption by up to 0.01 eV (0.8%), a wider cell (where the site was the same) by 0.009 eV (0.7%), and more held layers by 0.03 eV (2.3%), where the percentages are of those energies' mean size.", "method": "Plane-wave PAW DFT in our DFT code. rev-vdW-DF2 made the structures and vibrations, from starts that learned potentials proposed, and r²SCAN+rVV10, optB88-vdW and RPBE are single points on those structures. optB88-vdW is close kin to rev-vdW-DF2, so their agreement shows little. RPBE has no dispersion, so it binds large fragments too weakly, to the slab and to each other. A star marks what is adsorbed. Energies are electronic, with no zero-point energy unless they say so. PET-MAD ran with D3 dispersion. The slab is Ni56Si64, with its lowest 68 atoms held, in a cell of 1.54 nm² by 30 Å, with a dipole correction. Its k-mesh is 2×2 shifted for structures and 3×3 shifted for energies, which are extrapolated from a Gaussian smearing of 0.2 eV. Each energy had a search for lower electronic states. rev-vdW-DF2's also tested for a magnet, and the other methods have spin only where it found one. In a bond or a structure the slab's atoms are marked (s) and the layer's (l), and z is from the slab's highest atom under the layer alone. Atoms count as bonded within 1.22 times the sum of their covalent radii plus 0.1 Å, and hollows of different stacking aren't told apart. Wavenumbers are with the slab held still, so by the reduced mass the stretch of a bond to one of its atoms is too low, by up to about half where that atom is much the lighter. The layer is held still too, so the stretch of a heavy atom's bond to one of its light atoms can be several times too low. The layer's copies are spectators, and whatever the equation names is added to them. Every structure has that same count, which stay whole on the slab but are arranged anew, and its energy is taken against the layer alone, as its own search arranged it, which needn't be the lowest way. What is added can squeeze the spectators into the rest of a small cell, which can cost more than on a wide face at this coverage. Only a metal atom that is added, bare or in a complex, may bond to spectators, and not if one of its ligands is their like. Any other bond to one counts as another species, and so as another step. Whether such a layer would form, or last at a process's temperature, isn't tested here.", "the_layer_alone_in_rev-vdW-DF2": {"copies_by_their_bonds": {"C to 1 Si; N to 1 Si (×2)": 2, "N to 1 Si (×2)": 1}}, "known_errors": ["Against 9 binding energies of H, O and small molecules on Ru, Rh and Ir, derived from measurements, the mean absolute error was 0.33 eV (29% of the mean size) in rev-vdW-DF2, 0.49 (43%) in r²SCAN+rVV10, 0.33 (29%) in optB88-vdW and 0.29 (25%) in RPBE. In rev-vdW-DF2, all of them were too strong. RPBE's error is mostly that of NH₃ and two alkanes, which it binds too weakly or not at all. In rev-vdW-DF2, 7 differences between them of over 0.2 eV (0.61 on average) were 25% off, and 100% had the right sign. So rev-vdW-DF2 missed our pass mark (0.2 eV and 25%, with differences under 50% off and 85% right in sign). Trends between faces are barely tested. No measured case had a halogen, a precursor or a large ligand, or was on Mo or a compound.", "That check is of clean faces. Among spectators only two values were checked, water's binding among O on Ru and CO's barrier to burning among O on Rh (with 0.44 of a layer, against the measured 0.5), and the mean absolute error was 0.18 eV (20% of the mean size) in rev-vdW-DF2, 0.33 (37%) in r²SCAN+rVV10, 0.18 (21%) in optB88-vdW and 0.27 (30%) in RPBE. These are too few for a pass.", "A lower arrangement may exist. A fragment that is no step's reactant has seldom had such a start.", "Of 161 random states and tops on covered faces, a search twice as long from another seed found one lower by over 0.1 eV for 29 (18%), by 1.12 eV at most, and only a higher one for 25. It found one for 1 of the 2 that had none.", "In 14 random cases with no spin in the narrower cells, VASP's r²SCAN+rVV10 gave the saddles' heights over their two ends within 0.008 eV of this program's on average (1.0% of their mean size), and 0.04 eV at worst."], "search": "The learned potential PET-MAD relaxed 112 starts, and then 64 changes to the lowest. The starts brought the free molecule down onto the layer or into a hole in it, or took its poses from the clean face, so a lower form may lie behind a barrier. Another learned potential relaxed the lowest again. DFT relaxed 6 of the proposed structures.", "reaction": "Si2Cl6(g) → Si2Cl6*", "its_energy_eV": {"covered": {"rev-vdW-DF2": -0.67, "r²SCAN+rVV10": -0.72, "optB88-vdW": -0.93, "RPBE": 0.61, "range": "1.54 eV, 210% of their mean size (0.26 eV without RPBE)", "signs": "differ, but only by RPBE's"}, "clean": {"rev-vdW-DF2": -0.54, "r²SCAN+rVV10": -0.58, "optB88-vdW": -0.71, "RPBE": 0.39}}, "rise_from_the_clean_face_eV": {"rev-vdW-DF2": -0.13, "r²SCAN+rVV10": -0.14, "optB88-vdW": -0.22, "RPBE": 0.22, "range": "0.44 eV, 248% of their mean size (0.09 eV without RPBE)", "signs": "differ, but only by RPBE's"}, "in_rev-vdW-DF2": {"bonded": "it lies clear of the slab", "bonded_on_the_clean_face": "no bond to the slab", "bonds_to_the_slab_Å": "none, and the nearest contact is 3.62 Å", "own_bonds_Å": {"Cl1–Si2": 2.06, "Si2–Cl3": 2.04, "Si2–Cl4": 2.05, "Si2–Si5": 2.34, "Si5–Cl6": 2.05, "Si5–Cl7": 2.05, "Si5–Cl8": 2.04}, "bader_charge_e": -0.06, "bader_charges_e": {"Cl1": -0.72, "Si2": 2.13, "Cl3": -0.72, "Cl4": -0.72, "Si5": 2.15, "Cl6": -0.72, "Cl7": -0.72, "Cl8": -0.73}, "work_function_eV": {"the_layer_alone": 3.22, "with_it": 3.45}, "wavenumbers_cm-1": "18 22 23 31 34 36 56 67 71 118 120 129 163 166 195 198 224 328 429 555 564 568 580 591", "to_the_nearest_spectators_Å": ["Cl8–H(l) 2.75", "Cl3–H(l) 2.95", "Cl3–C(l) 3.36"], "structure_Å": "Cl1 0.00 0.00 5.98; Si2 -1.82 0.10 5.03; Cl3 -1.69 -0.81 3.20; Cl4 -3.23 -0.83 6.19; Si5 -2.37 2.35 4.67; Cl6 -2.05 3.46 6.37; Cl7 -4.33 2.51 4.12; Cl8 -1.18 3.02 3.15; H(l) 0.30 5.34 3.15; H(l) 0.72 0.81 2.66; C(l) -3.85 -3.33 2.68"}, "notes": ["Some of the clean face's values are from a cell of another width."], "run_times": ["a search for a fragment's layers with the learned potential PET-MAD (240 atoms): 5,788 s on 16 vCPUs (AMD EPYC).", "anneals by molecular dynamics, and relaxations with a learned potential, and not DFT (165 atoms): 123 s on one shared H100.", "relaxations with a learned potential, and not DFT, 2 runs (165 to 173 atoms): 1 to 2 s each on one shared H100.", "rev-vdW-DF2 relaxation of a slab in our DFT code, 11 runs (165 to 173 atoms): 220 to 1,212 s each on 16 vCPUs (AMD EPYC).", "rev-vdW-DF2 single point on a slab in our DFT code, with a search for lower electronic states, 4 runs (165 to 173 atoms): 77 to 1,637 s each on 16 vCPUs (AMD EPYC, Intel Xeon).", "a search for a fragment's poses with the learned potential PET-MAD (128 atoms): 609 s on 16 vCPUs (AMD EPYC).", "a search for a fragment's poses among spectators with the learned potential PET-MAD (173 atoms): 1,766 s on 16 vCPUs (AMD EPYC).", "r²SCAN+rVV10 single point on a slab in our DFT code, with a search for lower electronic states, 2 runs (165 to 173 atoms): 591 to 715 s each on 16 vCPUs (Intel Xeon).", "optB88-vdW single point on a slab in our DFT code, with a search for lower electronic states, 2 runs (165 to 173 atoms): 162 to 182 s each on 16 vCPUs (Intel Xeon).", "RPBE single point on a slab in our DFT code, with a search for lower electronic states, 2 runs (165 to 173 atoms): 87 to 108 s each on 16 vCPUs (AMD EPYC).", "rev-vdW-DF2 force constants of an adsorbate by finite differences in our DFT code, 2 runs (173 atoms): 719 to 724 s each on 16 vCPUs (AMD EPYC)."]}